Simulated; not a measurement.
{"formula": "K2PbHgO4", "space_group": "P2/m", "property": "Bader charges", "method": {"name": "r²SCAN, with Bader's analysis of the density", "program": "our DFT code", "known_error": "In our tests on over 100 crystals, our DFT code's and VASP's mean charges of an element differed by 0.01 e in the median, and by about 0.3 e at most, in perchlorates, where our DFT code's match a calculation with all the electrons."}, "notes": ["Sites are numbered by element in the order of the structure's list, and are given only where an element's atoms differ by 0.05 e or more.", "A Bader charge is not an oxidation state: in a salt it's usually smaller, and in an alloy it also counts how the atoms share the space.", "Our own script averages the atoms' charges, and gives any maximum of the density on a bond between two like atoms of a non-metal or metalloid to those atoms.", "The values leave out spin–orbit coupling."], "structure": {"cell": {"a": 6.113, "b": 3.423, "c": 6.447, "beta": 109.51}, "sites": [["K", "1a", 0, 0, 0], ["K", "1e", 0.5, 0.5, 0], ["Pb", "1f", 0, 0.5, 0.5], ["Hg", "1g", 0.5, 0, 0.5], ["O", "2m", 0.2089, 0, 0.7026], ["O", "2n", 0.2398, 0.5, 0.3144]], "relaxed_in": "r²SCAN", "starting_structure": "a calculated one from the Alexandria database"}, "values": {"mean_charges_e": {"K": 0.83, "Pb": 2.0, "Hg": 0.97, "O": -1.15}, "charges_of_unlike_sites_e": {"O1": -1.19, "O2": -1.12}, "mean_basin_volumes_Å3": {"K": 18.2, "Pb": 14.8, "Hg": 19.2, "O": 14.2}}, "ground_state": {"method": "r²SCAN", "program": "our DFT code", "energy_above_hull_meV_per_atom": 22, "magnetic_order": "none"}, "notes_on_the_results": {"notes": ["The remaining notes are on the crystal's structure and ground state.", "At its size, the gap in r²SCAN is typically 20 to 40% too narrow, by our tests, and can be under half the real one."]}, "run_times": {"this_property": ["Our DFT code, r²SCAN single point with Bader charges (8 atoms, 300 k-points): 27 s on 4 vCPUs (Intel Xeon)."]}}